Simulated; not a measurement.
{"formula": "Nb3V2Ge3", "space_group": "P6_3/mcm", "property": "a calculation that gave no result", "of": {"calculation": "the spins' linear response", "settings": {"transition": "Curie", "functional": "r2SCAN"}}, "method": {"name": "the spins' linear response, for the crystal as relaxed in r²SCAN", "program": "dft"}, "caution": "The crystal's structure or ground state is in some doubt; see the notes after the results.", "structure": {"cell": {"a": 7.501, "c": 5.068}, "sites": [["Nb", "6g", 0.2415, 0, 0.25], ["V", "4d", "1/3", "2/3", 0], ["Ge", "6g", 0.5982, 0, 0.25]], "relaxed_in": "r²SCAN", "starting_structure": "a calculated one from the Alexandria database"}, "ground_state": {"method": "r²SCAN", "program": "dft", "energy_above_hull_meV_per_atom": 25, "magnetic_order": "ferromagnetic", "kind_of_order_is_decided_in_this_method": false}, "notes_on_the_results": {"notes": ["The calculation in r²SCAN gave no ordering temperature. The response couldn't be completed, as happens where a moment dies on the finer mesh or the state is unstable, so there are no values.", "The remaining notes are on the crystal's structure and ground state.", "The magnetic order is undecided, since the lowest states are too close to rank with confidence. DFT often gives a metal weak moments that the real one lacks, so this one's may not be real."]}, "run_times": {"this_calculation": ["r²SCAN single point (16 atoms, 96 k-points, spin-polarised, light settings): 25 s on 4 vCPUs (Intel Xeon).", "r²SCAN single point with exchange couplings, stopped by an error (16 atoms, 490 k-points, spin-polarised): 9.6 min on 16 vCPUs (AMD EPYC).", "Together these used 2.6 vCPU-hours."]}}